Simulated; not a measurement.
{"formula": "CaBi2O4", "space_group": "C2/c", "property": "Seebeck coefficient against doping and temperature", "of": {"carriers": "holes"}, "method": {"name": "Boltzmann equation at a constant relaxation time, on r²SCAN's bands with spin–orbit coupling", "program": "The DFT code and BoltzTraP2 26.3.1", "known_error": "In our only tests with gaps over 1 eV in r²SCAN, on three oxides and TiCoSb, whose gaps reach 2.2 eV, it fell short of all 14 measured coefficients, typically by a third. Our checks add no k-points between the lines that a note describes, so a value can occasionally be off by several times what they show, above all where many bands cross near an edge, as in a supercell."}, "notes": ["Each mass is that of one parabolic band with as many holes and the same conductivity or Seebeck coefficient.", "The values without an axis are for grains of all orientations side by side. In so low a symmetry the axes are the conductivity's principal ones, which are found anew at each doping and temperature.", "While one sign of carrier conducts, the coefficient depends on how the relaxation time changes with energy, and not on its length. The second set of values has scattering in proportion to the density of states, which in doped crystals missed measurements by more, nearly always falling short, and sometimes had the wrong sign.", "Doping only moves the Fermi level in the static crystal's bands, which is crude at 10²¹ per cm³. Phonon drag and polarons are left out, and whether the crystal can be so doped or so heated isn't calculated.", "The remaining notes are on the crystal's structure and ground state.", "With spin–orbit coupling a gap in r²SCAN is usually too narrow, so it needn't be nearer the real one than the gap without."], "caution": "Some of these results are doubtful; see the notes after them.", "values": {"net_doping_per_cm3": [1e+18, 1e+19, 1e+20, 1e+21], "seebeck_coefficient_microvolt_per_K": {"300 K": [691, 493, 297, 111], "600 K": [759, 560, 362, 166], "900 K": [793, 594, 396, 198]}, "seebeck_coefficient_with_scattering_by_density_of_states_microvolt_per_K": {"300 K": [606, 409, 216, 70], "600 K": [715, 516, 320, 136], "900 K": [763, 565, 367, 174]}, "seebeck_coefficient_by_axis_microvolt_per_K": {"best conducting": {"300 K": [679, 481, 286, 100], "600 K": [753, 554, 357, 164], "900 K": [790, 592, 394, 198]}, "second": {"300 K": [712, 514, 318, 130], "600 K": [771, 572, 374, 174], "900 K": [799, 601, 402, 202]}, "third": {"300 K": [690, 492, 296, 107], "600 K": [753, 554, 356, 159], "900 K": [788, 589, 391, 193]}}, "conductivity_over_relaxation_time_1e18_per_ohm_m_s": {"300 K": [0.0039, 0.039, 0.38, 2.8], "600 K": [0.0022, 0.022, 0.22, 1.9], "900 K": [0.0016, 0.016, 0.16, 1.4]}, "conductivity_over_relaxation_time_by_axis_1e18_per_ohm_m_s": {"best conducting": {"300 K": [0.0057, 0.056, 0.54, 3.7], "600 K": [0.003, 0.03, 0.29, 2.5], "900 K": [0.0021, 0.021, 0.21, 1.9]}, "second": {"300 K": [0.0033, 0.033, 0.32, 2.6], "600 K": [0.0021, 0.021, 0.21, 1.9], "900 K": [0.0016, 0.016, 0.16, 1.4]}, "third": {"300 K": [0.0028, 0.028, 0.27, 2.0], "600 K": [0.0016, 0.016, 0.15, 1.3], "900 K": [0.0011, 0.011, 0.11, 0.97]}}, "fermi_level_below_the_valence_band_top_eV": {"300 K": [-0.15, -0.09, -0.03, 0.04], "600 K": [-0.36, -0.24, -0.12, 0.01], "900 K": [-0.59, -0.41, -0.23, -0.04]}, "conductivity_mass_in_electron_masses": {"300 K": [7.2, 7.2, 7.5, 10], "600 K": [13, 13, 13, 15], "900 K": [17, 17, 18, 20]}, "seebeck_mass_in_electron_masses": {"300 K": [4.6, 4.6, 4.6, 4.1], "600 K": [3.9, 3.9, 3.9, 3.5], "900 K": [3.4, 3.4, 3.4, 3.2]}, "highest_power_factor_over_relaxation_time_1e10_W_per_m_K2_s": {"300 K": 4.5, "600 K": 5.3, "900 K": 5.6}, "doping_at_that_power_factor_per_cm3": {"300 K": 4e+20, "600 K": 7e+20, "900 K": 1e+21}, "seebeck_coefficient_at_that_power_factor_microvolt_per_K": {"300 K": 188, "600 K": 192, "900 K": 198}, "gap_of_these_bands_eV": 2.91}, "structure": {"cell": {"a": 16.814, "b": 11.64, "c": 12.342, "beta": 125.02}, "sites": [["Ca", "8f", 0.0469, 0.1007, 0.4188], ["Ca", "8f", 0.2066, 0.2129, 0.3365], ["Bi", "8f", 0.0624, 0.4065, 0.4395], ["Bi", "8f", 0.0844, 0.26, 0.9888], ["Bi", "8f", 0.1472, 0.0976, 0.7683], ["Bi", "8f", 0.1911, 0.4618, 0.7844], ["O", "8f", 0.004, 0.1069, 0.9242], ["O", "8f", 0.0597, 0.3657, 0.6054], ["O", "8f", 0.0644, 0.2834, 0.1392], ["O", "8f", 0.1019, 0.062, 0.2844], ["O", "8f", 0.1452, 0.2722, 0.4532], ["O", "8f", 0.1873, 0.0826, 0.6356], ["O", "8f", 0.2002, 0.4899, 0.6216], ["O", "8f", 0.2239, 0.1844, 0.1595]], "relaxed_in": "r²SCAN", "starting_structure": "a calculated one from the Materials Project"}, "ground_state": {"method": "r²SCAN", "program": "dft", "energy_above_hull_meV_per_atom": 0, "magnetic_order": "none"}, "notes_on_the_results": {"notes": ["The holes are so heavy that they may hop rather than move in bands, which the calculation assumes.", "The bands have a gap of 2.91 eV, against a gap of 3.03 eV without spin–orbit coupling.", "Within 0.3 eV of their top, the valence bands have maxima at Γ (one valley), at Γ (one valley, 0.03 eV lower), at the zone-boundary point k = (0, 0, 0.5) (one valley, 0.11 eV lower), at a point near k = (0.67, 0, −0.23) (2 valleys, 0.17 eV lower) and further off at other points. Here k is in the reciprocal axes of the conventional cell. Valleys with a barrier of under 15 meV between them count as one. Where two bands cross, the interpolation can make the crossing look like a valley.", "The sums count the calculated bands' states within 1.2 eV of the band edges, with BoltzTraP2's limit on the Fermi function's argument (fd._FD_XMAX) set to 60. For the second set, our script finds the mean squared velocity at each energy in bins of 0.005 meV, on up to eight randomly shifted k-meshes.", "BoltzTraP2 interpolated the bands from 236 k-points that symmetry leaves distinct, and misses further points near the edges by about 1 meV. The crystal's lattice planes lie up to 10.1 Å apart, so each k-point near a band edge was put on a line of 12 across the zone, at right angles to those planes. As a check, the sums were repeated with lines of half as many, and with a Fourier series that is smoother from one line to the next, each time with other random shifts. That changes the given tables of Seebeck coefficients and conductivities by 5% or less, with a coefficient's size taken as at least 86 μV/K and at most 500.", "The highest power factor is sought among the dopings of 10¹⁷ to 10²¹ per cm³ that give the coefficient the carriers' own sign, and leave the Fermi level within 0.5 eV of the gap. At 900 K it is still rising at one of those limits.", "The remaining notes are on the crystal's structure and ground state.", "Learned potentials relaxed some other structures of this formula and put them higher, and DFT didn't calculate them, so one may still be lower.", "The ground state's band edges weren't searched for again with spin–orbit coupling, so its gap with that may be too wide.", "Without spin–orbit coupling, a wide gap in r²SCAN of an oxide of Bi is typically within about 10% of the measured edge of absorption."]}, "run_times": {"this_property": ["r²SCAN+SOC single point with band energies, 4 runs (56 atoms, 12 k-points): from 46 s (bands at 5 k-points) to 3.9 min (bands at 45 k-points) on 16 vCPUs (AMD EPYC), summing to 9.9 min.", "r²SCAN+SOC single point with band energies, 3 runs (56 atoms, 12 k-points, bands at 55 k-points): 4.2 to 12 min each on 16 vCPUs (Intel Xeon), summing to 27 min.", "BoltzTraP2, band interpolation and Boltzmann transport, 3 runs (56 atoms, 42 bands): from 24 s (131 irreducible k-points) to 27 s (236 irreducible k-points) on 4 vCPUs (AMD EPYC), summing to 77 s.", "BoltzTraP2, band interpolation and search for valleys (56 atoms, 42 bands, 77 irreducible k-points): 2 s on 4 vCPUs (Intel Xeon).", "Together these used 10 vCPU-hours."]}}